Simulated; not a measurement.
{"formula": "NiMn3O8", "space_group": "R-3m", "property": "relaxed structure and formation energy", "method": {"name": "r²SCAN+U (U = 2.4 eV on Ni and 1.7 eV on Mn)", "program": "dft", "known_error": "On oxides and halides with a U in our tests, it missed measured formation enthalpies by 0.03 eV per atom and volumes by 1% on average. Its competing phases and elements may have used any of our builds. Put on one zero, their energies agreed within 0.13 meV per atom in nine of ten, but about one magnetic run in fifty ended in another state."}, "notes": ["A learned potential took the relaxation's first steps, and DFT finished it. No distortion of lower symmetry was looked for, except any that an order of spins or orbitals brings, so the crystal may be unstable against one.", "The hull is built from a list of measured and predicted phases of these elements, in the same method. Most of those were relaxed by a learned potential and then loosely by DFT, which in a few left the potential's cell as it was.", "The energies of the metals with a U, and of O₂, F₂ and Cl₂, each have a shift that is fitted to measured formation enthalpies.", "A label such as O1 counts that element's sites, in the structure's order.", "The formation energy is relative to Ni's fitted energy, Mn's fitted energy and O₂'s fitted energy.", "The relaxed crystal is itself among the listed phases, one from the Materials Project.", "Its gap is called direct or indirect in the zone of the magnetic cell, which is twice as large as the crystal's primitive cell and folds its bands.", "In our tests on oxides, the gap in r²SCAN with a U missed measured ones by 0.5 eV on average, and was about as often too wide as too narrow.", "r²SCAN+U can choose the wrong magnetic order, or give one to a crystal that really has none."], "values": {"formation_energy_eV_per_atom": -1.485, "energy_above_hull_meV_per_atom": 122, "band_gap_eV": 1.68, "gap_is_direct": false, "least_direct_gap_eV": 1.78, "density_g_per_cm3": 4.54, "volume_Å3_per_atom": 10.71, "magnetic_order": "antiferromagnetic", "kind_of_order_is_decided_in_this_method": true, "net_moment_μB_per_formula_unit": 0.0, "dimensions_of_bonding": 3, "is_polar": false, "nearest_neighbours_Å": {"Ni–O": 1.87, "Mn–O": 1.9}, "neighbours": {"Ni": "6 O at 1.87 Å [NiO₆ octahedron, angles 84 to 96°]", "Mn": "6 O (4 at 1.90 and 2 at 1.91 Å) [MnO₆ octahedron, angles 83 to 97°]", "O1": "3 Mn at 1.91 Å", "O2": "1 Ni at 1.87 Å and 2 Mn at 1.90 Å"}, "shortest_distances_of_other_pairs_Å": {"Ni–Mn": 2.81, "Mn–Mn": 2.85}, "lowest_mixture_of_other_formulas": [{"formula": "MnO2", "space_group": "P4_2/mnm", "share_of_atoms": 0.5, "formation_energy_eV_per_atom": -1.836, "structure_is_from": "the Materials Project"}, {"formula": "NiMnO3", "space_group": "R-3", "share_of_atoms": 0.417, "formation_energy_eV_per_atom": -1.655, "structure_is_from": "the Materials Project"}, {"formula": "O2", "share_of_atoms": 0.083}], "energy_above_that_mixture_meV_per_atom": 122}, "structure": {"cell": {"a": 5.706, "c": 13.668}, "sites": [["Ni", "3a", 0, 0, 0], ["Mn", "9d", 0.5, 0, 0.5], ["O", "6c", 0, 0, 0.2373], ["O", "18h", 0.1468, 0.8532, 0.0866]], "relaxed_in": "r²SCAN+U (U = 2.4 eV on Ni and 1.7 eV on Mn)", "before_relaxation": {"source": "a calculated one from the Alexandria database", "space_group": "R-3m", "cell": {"a": 5.829, "c": 13.915}, "sites": [["Ni", "3a", 0, 0, 0], ["Mn", "9d", 0.5, 0, 0.5], ["O", "6c", 0, 0, 0.237], ["O", "18h", 0.1457, 0.8543, 0.0864]]}}, "notes_on_the_results": {"notes": ["Through its 6 O, Ni shares edges with 6 Mn. Through its 6 O, Mn shares edges with 2 Ni and 4 Mn.", "Another structure of this formula, one from the Materials Project in space group R-3m too but with its atoms arranged differently, lies 9 meV per atom below the crystal. That structure has a formation energy of −1.495 eV per atom and 10.9 Å³ per atom, and is listed with 12 atoms in its primitive cell. On its own mesh of k-points, that structure's gap is 1.5 eV in r²SCAN+U (a full calculation may find another magnetic order, and a gap that differs by about 1 eV).", "Occupations of the d shells' natural orbitals, out of 1 for each spin, with U = 1.7 eV on Mn and 2.4 eV on Ni: Ni, 1.00 × 3, 0.53 × 2 in both spins; Mn, majority 0.99 × 3, 0.52, 0.51 and minority 0.33, 0.32, 0.13, 0.10, 0.09."]}, "run_times": {"relaxation_and_ground_state": ["The learned potential PET-OMat, first guess at the structure, which DFT may not use (12 atoms): 10 s on 4 vCPUs (AMD EPYC).", "r²SCAN+U single point, 12 runs: from 9 s (12 atoms, 4×4×4 k-mesh, light settings) to 51 s (24 atoms, 32 k-points, spin-polarised, light settings) on 4 vCPUs (Intel Xeon), summing to 5.3 min.", "r²SCAN+U single point (24 atoms, 200 k-points, spin-polarised): 39 s on 16 vCPUs (Intel Xeon).", "r²SCAN+U relaxation (12 atoms, 4×4×4 k-mesh, spin-polarised, 6 steps): 20 s on 4 vCPUs (Intel Xeon).", "r²SCAN+U single point with band energies, 2 runs (24 atoms, 200 k-points, spin-polarised): 35 s (bands at 47 k-points) and 64 s (bands at 41 k-points) on 16 vCPUs (Intel Xeon).", "Together these used 60 vCPU-minutes."]}}